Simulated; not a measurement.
{"formula": "Sc2Te5O13", "space_group": "P-1", "property": "surface energy and band edges", "of": {"face": "(0 0 1)", "termination": "Te (out of TeO), with O (out of TeO) at 0.43 Å and O at 0.91 Å beneath it as cut"}, "method": {"name": "r²SCAN+rVV10 on a slab, with HSE06 for the band edges that are marked so", "program": "dft", "known_error": "In our tests on ten faces, ionisation energies were on average 0.4 eV off in HSE06 and 0.8 in r²SCAN, and up to 1.1 and 1.7 too low (MgO), and seven faces' affinities 0.3 and 0.4 eV off on average, and up to 0.9 and 1.2; the surface energy is untested."}, "notes": ["The cut isn't flat, but goes round some atoms.", "The cut breaks 3.7 Te–O (2.48 Å) bonds per nm², for the two new faces together.", "The slab is bare and stoichiometric. A learned potential (PET-OMat) chose its cut and starting positions, from which r²SCAN+rVV10 relaxed it, with its middle held. A reconstruction may have been missed.", "The values leave out spin–orbit coupling.", "The remaining notes are on the crystal's structure and ground state.", "The gap in r²SCAN+rVV10 is typically 20 to 30% too narrow, by our tests."], "structure": {"cell": {"a": 6.598, "b": 8.53, "c": 10.372, "alpha": 86.47, "beta": 86.28, "gamma": 74.06}, "sites": [["Sc", "2i", 0.0105, 0.2548, 0.2463], ["Sc", "2i", 0.4478, 0.9563, 0.8093], ["Te", "2i", 0.1433, 0.86, 0.0991], ["Te", "2i", 0.1648, 0.2983, 0.6374], ["Te", "2i", 0.2657, 0.8984, 0.4781], ["Te", "2i", 0.2888, 0.3813, 0.9745], ["Te", "2i", 0.4546, 0.4113, 0.2992], ["O", "2i", 0.0255, 0.8543, 0.5666], ["O", "2i", 0.0471, 0.3285, 0.0509], ["O", "2i", 0.0673, 0.7719, 0.2826], ["O", "2i", 0.0788, 0.5126, 0.6962], ["O", "2i", 0.1422, 0.0022, 0.9112], ["O", "2i", 0.2301, 0.0171, 0.1844], ["O", "2i", 0.3051, 0.731, 0.7784], ["O", "2i", 0.3192, 0.2445, 0.2915], ["O", "2i", 0.3367, 0.0073, 0.6148], ["O", "2i", 0.3543, 0.2178, 0.7704], ["O", "2i", 0.3503, 0.4932, 0.1171], ["O", "2i", 0.4489, 0.6853, 0.5193], ["O", "2i", 0.4794, 0.1763, 0.0153]], "relaxed_in": "r²SCAN+rVV10", "starting_structure": "a calculated one from the Materials Project", "slab": {"atoms": 80, "thickness_A": 20.7, "surface_cell": {"a": 6.6, "b": 8.53, "gamma": 74.1}}}, "values": {"surface_energy_J_per_m2": 0.41, "ionisation_energy_eV": 5.48, "electron_affinity_eV": 2.24, "ionisation_energy_hse06_eV": 5.91, "electron_affinity_hse06_eV": 1.82, "gap_at_face_eV": 3.23, "tensile_surface_stress_averaged_over_directions_N_per_m": 0.0, "outer_atoms_move_out_from_slab_middle_A": {"Te": -0.11}}, "ground_state": {"method": "r²SCAN+rVV10", "program": "dft", "energy_above_hull_meV_per_atom": 0, "magnetic_order": "none"}, "run_times": {"this_property": ["The learned potential PET-OMat, first guess at the structure, which DFT may not use (40 atoms): 20 s on 4 vCPUs (AMD EPYC).", "The learned potential PET-OMat, screening and relaxations of candidate slabs, 4 runs: from 2.5 min (at most 128 atoms, 1 face) to 12 min (at most 128 atoms, 14 faces) on 16 vCPUs, summing to 24 min.", "r²SCAN+rVV10 relaxation in a fixed cell, 5 runs (cell with vacuum): from 4.2 min (80 atoms, 6 k-points, 4 steps) to 2.4 h (200 atoms, 3 k-points, 23 steps) on 16 vCPUs, summing to 3.8 h.", "r²SCAN+rVV10 single point, 10 runs: from 15 s (40 atoms, 24 k-points) to 5.8 min (200 atoms, 4 k-points, cell with vacuum) on 16 vCPUs, summing to 19 min.", "r²SCAN+rVV10 single point with band energies, 4 runs: from 26 s (40 atoms, 18 k-points, bands at 1 k-point) to 16 min (200 atoms, 4 k-points, bands at 11 k-points, cell with vacuum) on 16 vCPUs, summing to 21 min.", "HSE06 single point with band energies (40 atoms, 12 k-points, bands at 7 k-points): 12 min on 16 vCPUs (Intel Xeon).", "HSE06 single point (40 atoms, 4 k-points, cell with vacuum): 10 min on 16 vCPUs (AMD EPYC).", "HSE06 single point (120 atoms, 2 k-points, cell with vacuum): 79 min on 32 vCPUs (Intel Xeon).", "Together these used 126 vCPU-hours.", "These runs were for 3 cuts of its faces together."]}}